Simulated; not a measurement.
{"formula": "VFeSi", "space_group": "Pnma", "property": "Bader charges", "method": {"name": "r²SCAN, with Bader's analysis of the density", "program": "our DFT code", "known_error": "In our tests on over 100 crystals, our DFT code's and VASP's mean charges of an element differed by 0.01 e in the median, and by about 0.3 e at most, in perchlorates, where our DFT code's match a calculation with all the electrons."}, "notes": ["A Bader charge is not an oxidation state: in a salt it's usually smaller, and in an alloy it also counts how the atoms share the space.", "Our own script averages the atoms' charges, and gives any maximum of the density on a bond between two like atoms of a non-metal or metalloid to those atoms.", "Electrons between the atoms, as in an electride, count as an atom's unless the density has a maximum there.", "The remaining notes are on the crystal's structure and ground state.", "r²SCAN puts the magnetic metals Cr, Fe and Co too low in energy beside many of their compounds, so one that has been made can seem unstable, most of all where that element is among its competing phases.", "r²SCAN can give a metal moments that are too large, or that the real one lacks, and can choose the wrong order."], "caution": "The crystal's structure or ground state is in some doubt; see the notes after the results.", "values": {"mean_charges_e": {"V": 0.98, "Fe": -0.17, "Si": -0.8}, "mean_basin_volumes_Å3": {"V": 10.4, "Fe": 12.0, "Si": 14.8}}, "structure": {"cell": {"a": 6.211, "b": 3.251, "c": 7.362}, "sites": [["V", "4c", 0.039, 0.25, 0.1576], ["Fe", "4c", 0.1359, 0.25, 0.5639], ["Si", "4c", 0.2617, 0.25, 0.8612]], "relaxed_in": "r²SCAN", "starting_structure": "a calculated one from the Open Quantum Materials Database"}, "ground_state": {"method": "r²SCAN", "program": "our DFT code", "energy_above_hull_meV_per_atom": 18, "magnetic_order": "antiferromagnetic"}, "notes_on_the_results": {"notes": ["The remaining notes are on the crystal's structure and ground state.", "The crystal's relaxation moved far from the starting structure.", "In its magnetic order, a distortion strains the crystal by up to 0.3% and shifts atoms by up to 0.02 Å, which is averaged out in the structure that is given."]}, "run_times": {"this_property": ["Our DFT code, r²SCAN single point with Bader charges (24 atoms, 300 k-points, spin-polarised): 1.9 min on 16 vCPUs (Intel Xeon)."]}}